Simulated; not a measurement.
{"formula": "InGaAlSb3", "space_group": "Imm2", "property": "effective masses", "method": {"name": "r²SCAN+rVV10 without spin–orbit coupling or phonons, as the bare bands' conductivity masses, averaged over each edge's carriers at 300 K", "program": "The DFT code and BoltzTraP2 26.3.1", "known_error": "In our tests against HSE06 with spin–orbit coupling, r²SCAN's mean masses were 8% off for the electrons of 12 semiconductors and 13% off for the holes of nine, which were mostly too light."}, "notes": ["A carrier's mass is the harmonic mean over directions.", "The distance to the next band is the least at one k-point, among the states within 0.1 eV of the edge.", "A density-of-states mass gives the effective density of states at 300 K, and can lie under the conductivity mass where a band isn't parabolic.", "Spin–orbit coupling on its heavy atoms can change the masses markedly.", "The remaining notes are on the crystal's structure and ground state.", "Without spin–orbit coupling, a narrow gap in r²SCAN+rVV10 of a compound of Sb, Te, Hg or Tl can be too wide as well as too narrow.", "With spin–orbit coupling a gap in r²SCAN+rVV10 is usually too narrow, so it needn't be nearer the real one than the gap without."], "values": {"electron_mass_mₑ": 0.067, "electron_masses_by_direction_mₑ": {"along a": 0.061, "along b": 0.062, "along c": 0.082}, "electron_density_of_states_mass_mₑ": 0.06, "effective_density_of_conduction_states_at_300_K_per_cm3": 3.7e+17, "conduction_bottom_at": "Γ", "distance_to_the_next_conduction_band_eV": 0.62, "hole_mass_mₑ": 0.3, "hole_masses_by_direction_mₑ": {"along b": 0.24, "along c": 0.35, "along a": 0.35}, "hole_density_of_states_mass_mₑ": 0.62, "effective_density_of_valence_states_at_300_K_per_cm3": 1.2e+19, "valence_top_at": "Γ", "distance_to_the_next_valence_band_eV": 0.0}, "structure": {"cell": {"a": 4.417, "b": 4.425, "c": 18.831}, "sites": [["In", "2a", 0, 0, 0], ["Ga", "2a", 0, 0, 0.3306], ["Al", "2a", 0, 0, 0.6705], ["Sb", "2b", 0, 0.5, 0.2509], ["Sb", "2b", 0, 0.5, 0.5911], ["Sb", "2b", 0, 0.5, 0.9095]], "relaxed_in": "r²SCAN+rVV10", "starting_structure": "a calculated one from the Materials Project"}, "ground_state": {"method": "r²SCAN+rVV10", "program": "dft", "energy_above_hull_meV_per_atom": 13, "magnetic_order": "none"}, "run_times": {"this_property": ["r²SCAN+rVV10 single point with band energies (6 atoms, 147 k-points, bands at 62 k-points): 15 s on 4 vCPUs (AMD EPYC).", "r²SCAN+rVV10 single point with band energies, 5 runs (6 atoms, 147 k-points): from 12 s (bands at 320 k-points) to 28 s (bands at 263 k-points) on 16 vCPUs, summing to 1.7 min.", "BoltzTraP2, band interpolation and Boltzmann transport (6 atoms, 4 bands, 766 irreducible k-points): 45 s on 4 vCPUs (AMD EPYC).", "Together these used 31 vCPU-minutes."]}}